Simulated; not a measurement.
{"reaction": "[Ni(NH₃)₃(H₂O)₃]²⁺ + NH₃ ⇌ [Ni(NH₃)₄(H₂O)₂]²⁺ + H₂O", "what": "Binding of NH₃, to give Ni(II) with 4 × ammonia, at a net charge of +2", "ligand": {"name": "ammonia", "as_a_neutral_molecule": "NH₃", "SMILES_without_its_movable_protons,_and_with_its_donors_numbered": "[NH3:1]"}, "about": "An equilibrium in water at 25 °C and infinite dilution, of the sort that decides what wet etches, cleans and polishes dissolve and keep in solution. A complex here has one central atom, and is given in its lowest form found, with whatever number of bound waters that has. Ions and ligands are crossed to fill series, so many of these species would really precipitate, polymerise or react further, or form too slowly to be seen, and none of that is considered.", "series": ["Binding of NH₃, to give M(II) with 4 × ammonia, at a net charge of +2", "Binding of L, with a charge of 0, to give Ni(II) with 4 × L, at a net charge of +2", "Binding of NH₃, to give Ni(II) with n × ammonia, at a net charge of +2"], "method": {"solvent": "There are two models of the water, both inside a continuum. The fuller one gives each solute 12 explicit outer waters, beyond any that are bound to its centre. The other has no outer waters. The continuum has no hydrogen bonds, and hydrates small or highly charged ions too weakly, so without outer waters a reaction that neutralises charge is often too favourable by many powers of ten.", "structures": "The learned potential OrbMol-v2, with a cheap continuum and corrections from DFT, searched the number of bound waters, the donors, the protons' places, the shape and the conformation. The lowest forms were then relaxed in B3LYP-D4 by PySCF, in C-PCM water with SMD's radii, with def2-SVP on H to F, def2-TZVP on heavier atoms (less the main groups' f functions), and diffuse functions on N, chalcogens and halogens. They were ranked by their free energy in ωB97M-V, the main method, less 8 kJ/mol for each bound water, which is our estimate of its gain from outer waters. The lowest was given outer waters, as were any close second and any likely form with one or two more bound waters, which may last only among outer ones. The lowest of those was then taken, by that method and the potential's vibrations, or by DFT's own where those were in doubt. It's used in every method. The model with no outer waters uses the form from which that cluster was begun, which needn't be its own lowest. Except under its clusters, a species is described below as it is with no outer waters.", "outer_waters": "The learned potential searched about 250 arrangements of the outer waters on that form, and B3LYP-D4 relaxed the whole of the likeliest cluster in which the solute keeps its protons and ligands. Its vibrations are from one-sided differences of DFT's forces, less the potential's estimate of their anharmonic error. A solute X has the chemical potential of X(H₂O)₁₂, less that of (H₂O)₁₂ at a twelfth of the liquid's concentration. One minimum so stands for the liquid's many arrangements. Bound waters may come off as it relaxes, which leaves more than 12 outer ones, and those further ones are subtracted at water's own chemical potential. The solute's conformation isn't searched again among the waters, so it may keep an inner hydrogen bond that they would really open. A free ligand, or an ion with only water's ligands, usually has the mean of two or three independent searches. Any CCSD(T) value with outer waters is ωB97M-V's, plus what CCSD(T) changes in the reaction without them, in which each proton is for this counted as H₃O⁺ less H₂O. There is none if a species has another form among the waters.", "free_energies": "All methods share the terms for nuclear motion: a rigid rotor with B3LYP-D4's unscaled harmonic vibrations, from differences of its forces, with Grimme's free-rotor entropy for modes under about 100 cm⁻¹. Small imaginary wavenumbers, which waters' nearly free turns often give, count as real. The terms include the spin's multiplicity and the symmetry number, which for a complex and its clusters is that of its donors on the nearest ideal polyhedron, halved if it's chiral and its ligand isn't. A linear complex has the whole molecule's, if that is larger. Other forms, conformers and orbital degeneracy aren't counted. Solutes are at 1 mol/L, and water is the pure liquid.", "energies": "Final energies are single points by PySCF, in the def2-TZVPD basis with density fitting, in SMD's continuum of water at 25 °C, with SMD18's radii for Br and I and at least 2 Å for each metal. Elements past Kr have def2's scalar-relativistic core potentials, and there is no other relativity, no spin–orbit coupling and no counterpoise correction. The second continuum is C-PCM, with 1.2 times the van der Waals radii (1.32 Å for H, and at least 2.4 Å for metals) and no surface tensions. The values in a vacuum are on the same structures. There most ions with two or more negative charges don't bind their last electrons, which only the basis holds in. Open shells are unrestricted. Several fillings of the centre's open shell were tried where its levels lie close. ", "water": "With outer waters, a water molecule's chemical potential is the step from (H₂O)₁₂ to (H₂O)₁₃, by the means of about 16 searches of each. Without them, it's that of one molecule in the continuum, at 55.34 mol/L.", "properties": "Charges, spins and Wiberg's bond orders are of ωB97M-V's orbitals in SMD, in intrinsic atomic orbitals that are built on the free atoms' Hartree–Fock orbitals. The frontier levels are that calculation's too, where the lowest empty one is often a diffuse state, and the dipole is about the centre of mass.", "tests": "Of 464 species that were searched again with twice the starts, 13 came out over 14 kJ/mol lower with outer waters, which is 2.5 powers of ten in a constant, and 13 as much higher. The largest fall was 25 kJ/mol. Of 925 searches of outer waters on ions that had several, 1 ended over 25 kJ/mol above their middle one, or the lower of two. Such a stray is left out, but wouldn't be noticed in a complex with a ligand, which nearly always has only one. In 189 reactions with no outer waters, ωB97M-V/def2-QZVPPD was 2.9 kJ/mol from the main method on average (4.2% of their free energies' mean size). In 189 reactions with no outer waters, ωB97M-V by Psi4 was 0.9 kJ/mol from the main method on average (1.3% of their free energies' mean size).", "runs": "The runs below include those on rival forms, whose warnings needn't apply to the forms that are used."}, "results": [{"model": "with 12 outer waters", "equation": "[Ni(NH₃)₃(H₂O)₃]²⁺ + NH₃ ⇌ [Ni(NH₃)₄(H₂O)₂]²⁺ + H₂O", "known_error": "Against 553 binding constants that were measured, or follow from measured constants, ωB97M-V's values with 12 outer waters were 2.5 powers of ten off on average (50% of their mean size), with a mean error of +1.8. The other methods' average misses were: PBE0-D3(BJ) 3.3, r²SCAN-D4 2.9, CCSD(T) 2.5 (on 131). Between like-charged cases that differ only in the ion or the ligand, the 2741 changes were off by 67% of their measured mean size, and 92% of the 1754 of a power of ten or more had the right sign. Within one oxidation state, the 2708 changes were off by 67% of their measured mean size, and 92% of the 1736 of a power of ten or more had the right sign. The check of ωB97M-V, whose marks were 2 powers of ten, 50% and 85%, was missed. For the 270 with a ligand that we class, like this one, as binding by one donor, the mean error was +0.3, with a standard deviation of 1.9. For the 78 with this case's charges, the mean error was +2.4, with a standard deviation of 1.8. For the 43 with this ion, the mean error was +3.4, with a standard deviation of 2.5. For the 23 with this ligand, the mean error was +1.3, with a standard deviation of 1.1.", "scatter": "Independent searches of one solute's outer waters scatter by about 6 kJ/mol, which here is a standard deviation of about 1.5 in the value.", "log₁₀ K of binding": {"ωB97M-V": 2.7, "PBE0-D3(BJ)": 2.1, "r²SCAN-D4": 1.3}, "agreement": "The 3 methods agree in sign, and span 1.4, or 52% of ωB97M-V's value. They share the structures and the model of the water, whose errors aren't in that spread."}, {"model": "with no outer waters", "equation": "[Ni(NH₃)₃(H₂O)₃]²⁺ + NH₃ ⇌ [Ni(NH₃)₄(H₂O)₂]²⁺ + H₂O", "known_error": "Against 553 binding constants that were measured, or follow from measured constants, ωB97M-V's values with no outer waters were 9.3 powers of ten off on average (185% of their mean size), with a mean error of +9.3. The other methods' average misses were: PBE0-D3(BJ) 10.0, r²SCAN-D4 10.1, LC-ωPBE-D3(BJ) 10.4, CCSD(T) 9.1 (on 188). Between like-charged cases that differ only in the ion or the ligand, the 2741 changes were off by 121% of their measured mean size, and 93% of the 1754 of a power of ten or more had the right sign. Within one oxidation state, the 2708 changes were off by 120% of their measured mean size, and 93% of the 1736 of a power of ten or more had the right sign. The check of ωB97M-V, whose marks were 2 powers of ten, 50% and 85%, was missed. For the 270 with a ligand that we class, like this one, as binding by one donor, the mean error was +6.9, with a standard deviation of 5.1. For the 78 with this case's charges, the mean error was +4.3, with a standard deviation of 3.5. For the 43 with this ion, the mean error was +9.3, with a standard deviation of 5.4. For the 23 with this ligand, the mean error was +3.0, with a standard deviation of 1.5.", "log₁₀ K of binding": {"ωB97M-V": 3.8, "PBE0-D3(BJ)": 4.4, "r²SCAN-D4": 3.9, "LC-ωPBE-D3(BJ)": 4.7}, "agreement": "The 4 methods agree in sign, and span 0.9, or 24% of ωB97M-V's value. They share the structures and the model of the water, whose errors aren't in that spread.", "in_another_continuum": {"ωB97M-V in C-PCM": 3.3}}], "free_energy's_parts_kJ_per_mol": {"ωB97M-V energy in a vacuum": -34.6, "ωB97M-V SMD solvation": 2.3, "B3LYP-D4 nuclear motion, with spin and symmetry": 10.8, "total with no outer waters": -21.5, "ωB97M-V change to the model with outer waters": 6.0, "total with 12 outer waters": -15.5}, "species": [{"species": "[Ni(NH₃)₃(H₂O)₃]²⁺", "spin": "triplet", "spins_tried": ["triplet", "singlet"], "ωB97M-V_⟨S²⟩": 2.004, "coordination_number": 6, "shape": "octahedral", "opposite_each_other": ["H₂O and NH₃", "H₂O and NH₃", "H₂O and NH₃"], "bonds_to_the_centre": [{"donor": "NH₃", "B3LYP-D4_lengths_Å": [2.091, 2.091, 2.091], "ωB97M-V_bond_orders": [0.23, 0.23, 0.23]}, {"donor": "H₂O", "B3LYP-D4_lengths_Å": [2.162, 2.163, 2.163], "ωB97M-V_bond_orders": [0.13, 0.13, 0.13]}], "ωB97M-V_charges_e": {"Ni": 1.35, "NH₃, on average": 0.14, "H₂O, on average": 0.08}, "ωB97M-V_spin_on_the_centre": 1.74, "most_positive_proton": {"on": "O", "ωB97M-V_charge_e": 0.429, "B3LYP-D4_bond_length_Å": 0.971}, "ωB97M-V_levels_eV": {"highest filled": -10.092, "lowest empty": 0.533}, "ωB97M-V_dipole_D": 4.04, "ωB97M-V_SMD_solvation_energy_kJ_per_mol": -847.9, "B3LYP-D4_zero_point_energy_kJ_per_mol": 493.9, "symmetry_number": 3, "searched": {"relaxations by the learned potential": 704, "constitutions ranked by DFT": 20, "forms that DFT began to relax": 17}, "other_forms": [{"form": "[Ni(NH₃)₃(H₂O)₂]²⁺", "spin": "triplet", "shape": "square pyramidal", "donors": {"NH₃": 3, "H₂O": 2}, "free_energy_above_it_with_no_outer_waters_kJ_per_mol": {"ωB97M-V": 22.2, "PBE0-D3(BJ)": 17.6, "r²SCAN-D4": 24.4, "LC-ωPBE-D3(BJ)": 15.8}}], "its_clusters_with_outer_waters": [{"hydrogen_bonds_given_to_the_outer_waters": 7, "hydrogen_bonds_taken_from_them": 3, "ωB97M-V_charge_on_them_e": 0.25, "B3LYP-D4_bonds_to_the_centre_Å": {"NH₃": [2.1, 2.101, 2.108], "H₂O": [2.152, 2.157, 2.166]}, "ωB97M-V_chemical_potential_less_that_with_no_outer_waters_kJ_per_mol": 0.6}]}, {"species": "NH₃", "spin": "singlet", "most_positive_proton": {"on": "N", "ωB97M-V_charge_e": 0.304, "B3LYP-D4_bond_length_Å": 1.023}, "ωB97M-V_most_negative_donor's_charge_e": -0.91, "ωB97M-V_levels_eV": {"highest filled": -10.225, "lowest empty": 1.528}, "ωB97M-V_dipole_D": 2.06, "ωB97M-V_SMD_solvation_energy_kJ_per_mol": -13.8, "B3LYP-D4_zero_point_energy_kJ_per_mol": 88.7, "symmetry_number": 3, "searched": {"relaxations by the learned potential": 88, "constitutions ranked by DFT": 1, "forms that DFT began to relax": 1}, "its_clusters_with_outer_waters": [{"hydrogen_bonds_given_to_the_outer_waters": 0, "hydrogen_bonds_taken_from_them": 1, "ωB97M-V_charge_on_them_e": -0.11, "ωB97M-V_chemical_potential_less_that_with_no_outer_waters_kJ_per_mol": 13.4}, {"hydrogen_bonds_given_to_the_outer_waters": 0, "hydrogen_bonds_taken_from_them": 1, "ωB97M-V_charge_on_them_e": -0.12, "ωB97M-V_chemical_potential_less_that_with_no_outer_waters_kJ_per_mol": 7.4}, {"hydrogen_bonds_given_to_the_outer_waters": 1, "hydrogen_bonds_taken_from_them": 1, "ωB97M-V_charge_on_them_e": -0.1, "ωB97M-V_chemical_potential_less_that_with_no_outer_waters_kJ_per_mol": 12.0}]}, {"species": "[Ni(NH₃)₄(H₂O)₂]²⁺", "spin": "triplet", "spins_tried": ["triplet", "singlet"], "ωB97M-V_⟨S²⟩": 2.004, "coordination_number": 6, "shape": "octahedral", "opposite_each_other": ["H₂O and NH₃", "H₂O and NH₃", "NH₃ and NH₃"], "bonds_to_the_centre": [{"donor": "NH₃", "B3LYP-D4_lengths_Å": [2.108, 2.108, 2.112, 2.115], "ωB97M-V_bond_orders": [0.22, 0.22, 0.21, 0.21]}, {"donor": "H₂O", "B3LYP-D4_lengths_Å": [2.201, 2.202], "ωB97M-V_bond_orders": [0.12, 0.12]}], "ωB97M-V_charges_e": {"Ni": 1.33, "NH₃, on average": 0.13, "H₂O, on average": 0.08}, "ωB97M-V_spin_on_the_centre": 1.73, "most_positive_proton": {"on": "O", "ωB97M-V_charge_e": 0.427, "B3LYP-D4_bond_length_Å": 0.971}, "ωB97M-V_levels_eV": {"highest filled": -9.534, "lowest empty": 0.589}, "ωB97M-V_dipole_D": 3.49, "ωB97M-V_SMD_solvation_energy_kJ_per_mol": -828.6, "B3LYP-D4_zero_point_energy_kJ_per_mol": 529.1, "symmetry_number": 2, "searched": {"relaxations by the learned potential": 880, "constitutions ranked by DFT": 15, "forms that DFT began to relax": 17}, "other_forms": [{"form": "[Ni(NH₃)₄(H₂O)]²⁺", "spin": "triplet", "shape": "square pyramidal", "donors": {"NH₃": 4, "H₂O": 1}, "free_energy_above_it_with_no_outer_waters_kJ_per_mol": {"ωB97M-V": 16.4, "PBE0-D3(BJ)": 11.2, "r²SCAN-D4": 17.2, "LC-ωPBE-D3(BJ)": 9.1}}, {"form": "[Ni(NH₃)₄]²⁺", "spin": "singlet", "shape": "square planar", "donors": {"NH₃": 4}, "free_energy_above_it_with_no_outer_waters_kJ_per_mol": {"ωB97M-V": 52.1, "PBE0-D3(BJ)": 46.5, "r²SCAN-D4": 40.4, "LC-ωPBE-D3(BJ)": 19.1}}], "B3LYP-D4_harmonic_wavenumbers_cm⁻¹": "73i 41i 26 52 58 87 112 126 140 144 171 180 184 193 211 226 238 321 344 362 372 422 434 506 511 531 548 570 588 594 598 610 636 1192 1195 1198 1206 1581 1587 1589 1590 1591 1592 1593 1594 1595 1617 3452 3453 3454 3455 3566 3566 3566 3566 3567 3567 3568 3570 3755 3758 3831 3833", "B3LYP-D4_atoms_Å": "Ni 0.000 0.000 0.000; N -1.671 -1.291 -0.026; H -2.487 -0.831 -0.435; H -1.513 -2.143 -0.570; H -1.945 -1.594 0.912; N 1.659 1.302 -0.160; H 2.426 0.911 -0.713; H 2.052 1.528 0.757; H 1.412 2.193 -0.597; N -0.865 1.159 1.535; H -0.217 1.840 1.937; H -1.675 1.688 1.202; H -1.195 0.578 2.310; N 1.052 -1.245 1.337; H 0.436 -1.853 1.882; H 1.708 -1.857 0.846; H 1.602 -0.708 2.012; O 0.744 -1.106 -1.751; O -1.070 1.215 -1.491; H -0.858 2.162 -1.460; H 1.670 -0.937 -1.988; H -0.830 0.938 -2.390; H 0.685 -2.071 -1.664", "its_clusters_with_outer_waters": [{"hydrogen_bonds_given_to_the_outer_waters": 7, "hydrogen_bonds_taken_from_them": 2, "ωB97M-V_charge_on_them_e": 0.26, "B3LYP-D4_bonds_to_the_centre_Å": {"NH₃": [2.112, 2.117, 2.12, 2.123], "H₂O": [2.191, 2.198]}, "ωB97M-V_chemical_potential_less_that_with_no_outer_waters_kJ_per_mol": 8.5}], "the_first_cluster's_B3LYP-D4_atoms_Å": "Ni 0.000 0.000 0.000; N -1.941 -0.832 -0.002; H -2.635 -0.201 0.400; H -2.256 -1.036 -0.952; H -1.990 -1.711 0.523; N 1.970 0.745 -0.268; H 2.674 0.031 -0.073; H 2.174 1.552 0.327; H 2.126 1.048 -1.232; N -0.534 1.438 1.459; H 0.180 2.166 1.575; H -1.399 1.915 1.195; H -0.698 1.024 2.379; N 0.696 -1.361 1.468; H -0.054 -1.710 2.067; H 1.145 -2.183 1.060; H 1.387 -0.926 2.083; O 0.469 -1.436 -1.596; O -0.685 1.447 -1.496; H -0.152 2.274 -1.533; H 1.426 -1.674 -1.524; H -0.640 1.034 -2.394; H -0.003 -2.289 -1.430; O -0.735 -0.131 -3.724; H -1.696 -0.303 -3.589; H -0.275 -0.740 -3.104; O -0.660 -3.841 -0.991; H -1.210 -3.799 -0.161; H -1.145 -4.395 -1.620; O 3.019 -2.259 -1.042; H 2.690 -3.084 -0.613; H 3.587 -2.558 -1.767; O 1.707 3.531 1.161; H 1.404 3.755 0.253; H 2.038 4.362 1.533; O -1.857 -3.599 1.399; H -2.624 -4.187 1.585; H -1.106 -3.949 1.934; O 0.759 3.804 -1.454; H 0.195 4.573 -1.637; H 1.472 3.859 -2.111; O -4.029 -5.263 1.902; H -4.725 -4.833 2.424; H -4.479 -5.552 1.092; O 1.750 -4.419 0.150; H 0.902 -4.339 -0.355; H 2.118 -5.283 -0.090; O -3.428 1.808 -1.467; H -3.755 1.626 -0.560; H -2.446 1.766 -1.397; O 0.440 -4.581 2.619; H 1.000 -4.524 1.810; H 0.835 -3.953 3.241; O -3.477 -0.312 -3.221; H -3.553 0.411 -2.548; H -3.782 -1.113 -2.769; O -4.348 1.346 1.152; H -3.673 1.475 1.837; H -4.745 0.486 1.360"}], "run_times": ["a search by a learned potential (OrbMol-v2, with a cheap continuum), with single points by B3LYP-D4 in C-PCM water in PySCF, 4 runs (3 to 22 atoms): 18 to 365 s each on 8 vCPUs (AMD EPYC, Intel Xeon).", "relaxation of the likeliest forms by B3LYP-D4 in C-PCM water, in PySCF, 5 runs (17 to 23 atoms): 164 to 730 s each on 8 vCPUs (AMD EPYC, Intel Xeon).", "a search by a learned potential (OrbMol-v2, with a cheap continuum), with single points and forces by B3LYP-D4 in C-PCM water in PySCF, 2 runs (22 atoms): 236 to 461 s each on 8 vCPUs (AMD EPYC, Intel Xeon).", "relaxation of the likeliest forms by B3LYP-D4 in C-PCM water, in PySCF, 3 runs (3 to 16 atoms): 17 to 138 s each on 4 vCPUs (AMD EPYC, Intel Xeon).", "vibrations by B3LYP-D4 in C-PCM water, in PySCF, 2 runs (3 to 4 atoms): 5 to 7 s each on 4 vCPUs (AMD EPYC).", "def2-TZVPD single points in PySCF, in four functionals in SMD water, and in ωB97M-V also in C-PCM and a vacuum, 15 runs (3 to 23 atoms): 11 to 684 s each on 4 vCPUs (AMD EPYC, Intel Xeon).", "vibrations by B3LYP-D4 in C-PCM water, in PySCF, 5 runs (17 to 23 atoms): 168 to 550 s each on 16 vCPUs (AMD EPYC, Intel Xeon).", "a search of outer waters by a learned potential (OrbMol-v2, with a cheap continuum), 5 runs (40 to 59 atoms): 514 to 671 s each on 32 vCPUs (AMD EPYC, Intel Xeon).", "relaxation with outer waters by B3LYP-D4 in C-PCM water, in PySCF, 5 runs (40 to 59 atoms): 252 to 1,964 s each on 16 vCPUs (AMD EPYC).", "vibrations with outer waters by B3LYP-D4 in C-PCM water, in PySCF, 10 runs (40 to 59 atoms): 763 to 2,649 s each on 32 vCPUs (AMD EPYC, Intel Xeon).", "def2-TZVPD single points in PySCF, in three functionals in SMD water, 2 runs (58 to 59 atoms): 1,503 to 1,849 s each on 16 vCPUs (AMD EPYC).", "def2-TZVPD single points in PySCF, in three functionals in SMD water, 3 runs (40 atoms): 663 to 699 s each on 8 vCPUs (AMD EPYC).", "a search by a learned potential (OrbMol-v2, with a cheap continuum), with single points by B3LYP-D4 in C-PCM water in PySCF, 2 runs (20 to 23 atoms): 111 to 158 s each on 16 vCPUs (AMD EPYC).", "a search by a learned potential (OrbMol-v2, with a cheap continuum), with single points and forces by B3LYP-D4 in C-PCM water in PySCF, 2 runs (23 atoms): 189 to 238 s each on 16 vCPUs (AMD EPYC, Intel Xeon)."]}